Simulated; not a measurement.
{"formula": "C14H17N5OS2Zn", "space_group": "P-1", "property": "effective masses", "method": {"name": "r²SCAN+rVV10 without spin–orbit coupling or phonons, as the bare bands' conductivity masses, averaged over each edge's carriers at 300 K", "program": "The DFT code and BoltzTraP2 26.3.1"}, "notes": ["A carrier's mass is the harmonic mean over directions.", "The distance to the next band is the least at one k-point, among the states within 0.1 eV of the edge.", "A density-of-states mass gives the effective density of states at 300 K, and can lie under the conductivity mass where a band isn't parabolic.", "Values are capped at 50 mₑ. A heavier mass is only rough, and the interpolation's noise can make it far too light.", "Coordinates of k are in the reciprocal axes of the conventional cell.", "The remaining notes are on the crystal's structure and ground state.", "In a crystal of molecules, the gap in r²SCAN+rVV10 was typically 35 to 45% narrower than by G₀W₀ in our tests."], "caution": "Some of these results are doubtful; see the notes after them.", "values": {"electron_mass_mₑ": "over 50", "electron_masses_by_direction_mₑ": {"at 4° from c": 19, "at 21° from [1−10]": "over 50", "at 19° from the normal to the ac plane": "over 50"}, "electron_density_of_states_mass_mₑ": 18, "effective_density_of_conduction_states_at_300_K_per_cm3": 1.9e+21, "conduction_bottom_at": "zone-boundary point k = (0, 0.5, −0.5)", "distance_to_the_next_conduction_band_eV": 0.01, "hole_mass_mₑ": 14, "hole_masses_by_direction_mₑ": {"at 16° from [01−1]": 6.9, "at 26° from [111]": 20, "at 18° from [1−1−1]": 37}, "hole_density_of_states_mass_mₑ": 11, "effective_density_of_valence_states_at_300_K_per_cm3": 8.6e+20, "valence_top_at": "zone-boundary point k = (−0.5, 0.5, 0.5)", "distance_to_the_next_valence_band_eV": 0.0}, "structure": {"cell": {"a": 8.028, "b": 8.349, "c": 13.184, "alpha": 100.88, "beta": 103.4, "gamma": 99.57}, "sites": [["Zn", "2i", 0.1273, 0.1479, 0.2628], ["C", "2i", 0.0658, 0.2508, 0.038], ["C", "2i", 0.076, 0.4786, 0.1838], ["C", "2i", 0.1222, 0.5633, 0.8497], ["C", "2i", 0.1327, 0.7789, 0.9919], ["C", "2i", 0.1471, 0.8763, 0.4126], ["C", "2i", 0.1909, 0.3708, 0.4876], ["C", "2i", 0.2358, 0.0983, 0.8352], ["C", "2i", 0.2267, 0.7683, 0.466], ["C", "2i", 0.3376, 0.3816, 0.1752], ["C", "2i", 0.3818, 0.9411, 0.3444], ["C", "2i", 0.3895, 0.7454, 0.4547], ["C", "2i", 0.4242, 0.233, 0.1667], ["C", "2i", 0.4573, 0.0439, 0.2808], ["C", "2i", 0.469, 0.8329, 0.3924], ["O", "2i", 0.189, 0.6287, 0.9623], ["N", "2i", 0.1024, -0.0019, 0.7973], ["N", "2i", 0.1452, 0.328, 0.154], ["N", "2i", 0.1576, 0.3153, 0.3943], ["N", "2i", 0.223, 0.9611, 0.3536], ["N", "2i", 0.3616, 0.1272, 0.2309], ["H", "2i", 0.0175, 0.8938, 0.4164], ["H", "2i", 0.1045, 0.1319, 0.0178], ["H", "2i", 0.1175, 0.3334, -0.0084], ["H", "2i", 0.1248, 0.5742, 0.1444], ["H", "2i", 0.1239, 0.5263, 0.2707], ["H", "2i", 0.1734, 0.4516, 0.8299], ["H", "2i", 0.17, 0.6551, 0.8073], ["H", "2i", 0.1889, 0.8726, 0.9538], ["H", "2i", 0.1612, 0.7023, 0.514], ["H", "2i", 0.1848, 0.8239, 0.0789], ["H", "2i", 0.3698, 0.4566, 0.1196], ["H", "2i", 0.3896, 0.1606, 0.0833], ["H", "2i", 0.388, 0.4603, 0.2568], ["H", "2i", 0.4052, 0.1834, 0.6197], ["H", "2i", 0.4537, 0.6604, 0.4942], ["H", "2i", 0.4069, 0.9511, 0.7208], ["H", "2i", 0.433, 0.7245, 0.8074], ["S", "2i", 0.2356, 0.4495, 0.6147], ["S", "2i", 0.4207, 0.2298, 0.8896]], "relaxed_in": "r²SCAN+rVV10", "starting_structure": "a measured one from the Crystallography Open Database"}, "ground_state": {"method": "r²SCAN+rVV10", "program": "dft", "energy_above_hull_meV_per_atom": 232, "magnetic_order": "none"}, "notes_on_the_results": {"notes": ["The conduction band comes within 0.02 eV of its bottom at the zone-boundary point k = (−0.5, 0.5, 0.5) too.", "Electrons, whose edge lies at the zone-boundary point k = (0, 0.5, −0.5): 19.2 mₑ at 4° from c, 410 at 21° from [1−10] and 620 at 19° from the normal to the ac plane, with a harmonic mean of 53. Their band comes within 0.02 eV of that edge at the zone-boundary point k = (−0.5, 0.5, 0.5), where the gap counts as direct. Their density-of-states mass, with all bands and valleys, is 17.9 mₑ. At the edge's own wavevector, the next band lies 0.07 eV higher. Among the states within 0.1 eV of the edge, that vertical distance falls to about 0.01 eV.", "A check of the slopes at some points suggests that the interpolation makes the holes about 9% too heavy.", "The remaining notes are on the crystal's structure and ground state.", "Its volume ends 7% smaller than in the measured structure from which it began. The calculation leaves out thermal and zero-point expansion."], "on_the_method": {"known_error": "We have no test on crystals of molecules or on bands as narrow as its electrons' and holes', whose masses depend strongly on the functional, and whose real carriers often hop as small polarons."}}, "run_times": {"this_property": ["r²SCAN+rVV10 single point with band energies, 6 runs (80 atoms, 18 k-points): from 10 s (bands at 1 k-point) to 3.6 min (bands at 320 k-points) on 16 vCPUs (Intel Xeon), summing to 8.4 min.", "BoltzTraP2, band interpolation and Boltzmann transport (80 atoms, 11 bands, 290 irreducible k-points): 5 s on 4 vCPUs (Intel Xeon).", "Together these used 2.3 vCPU-hours."]}}